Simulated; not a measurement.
{"material": "amorphous SiO₂/largely crystalline HfO₂ with an oxide layer of 50% Mo and 50% Pm", "family": "dipole layers between amorphous silica and largely crystalline hafnia", "design": {"dopant": "Mo", "codopant": "Pm", "share": 50}, "added_cations_1e14_per_cm2": {"Mo": 3.63, "Pm": 3.63}, "method": "Learned potentials made this structure. NEP89 quenched the two films, and PET-MAD relaxed them, and then, with every mass set to 25 u, melted the middle of the stack at 5000 K, held it at 3200 K for 4.5 ps, cooled it to 1400 K in 9 ps and then to 100 K, and relaxed it. r²SCAN in our DFT code at 500 eV (PAW, Γ point, dipole correction) then relaxed it for up to 12 steps, towards 0.12 eV/Å. Atoms tagged 0 stayed where the potentials put them, and those tagged 2 moved as one body. The undoped stacks' and crystalline oxides' values were calculated beforehand in our DFT code, with the same PAW files. A threshold shift is the vacuum step of a blank, which is the same stack with a layer of HfO₂, less this stack's. The learned potential is poor for open 4f shells, so it melted La in place of Pm, and only the DFT relaxation tells the two apart. There Pm is trivalent, with its 4f electrons held in the core, so their levels are left out of the gap.", "check_against_measurements": "This method missed its check: for six elements, differences between mean shifts were 0.32 V off, where 0.25 was allowed and predicting no change gives 0.44. That supports a large change's direction, and not its size. The other quantities are unchecked. No measured shift was compared for Mo. No measured shift was compared for Pm.", "limits": "There is no silicon channel, gate metal or fixed charge, and the layer was put at the interface by hand. The potentials have no explicit long-range electrostatics. PET-MAD's energies favour large dipoles more than r²SCAN's do, so it probably exaggerates differences between layers. The slab's free faces can set its gap. The melt's height is fixed by an assumed volume for each oxide, which the added thickness mostly repeats.", "note": "This is one small glass. Its step scatters from glass to glass by 0.6 to 1.2 V, depending on the layer, so only the mean of many is a prediction. A state's shares are as our DFT code divides it among the atoms, and another division would give other shares.", "caution": "Some of these results are doubtful; see the notes after them.", "zero_of_the_shifts": "The blank only adds HfO₂ to HfO₂, which should shift nothing, yet its vacuum step lies 0.26 ± 0.05 V from that of the stack with no layer, for an unknown cause. So the zero of these shifts is unsure by about that much, and those from the blank were mostly more negative than the measured ones.", "threshold_shift_of_all_cells_V": {"mean": -0.366, "standard_error": 0.074, "cells": 124, "mean_from_the_stack_with_no_layer": -0.095}, "r2SCAN": {"vacuum_step_hafnia_less_silica_eV": 0.548, "slab_gap_eV": 2.515, "highest_filled_state_shares": {"O": 0.95, "Si": 0.0, "Hf": 0.04, "Pm": 0.0, "Mo": 0.0}, "lowest_empty_state_shares": {"O": 0.4, "Si": 0.0, "Hf": 0.02, "Pm": 0.02, "Mo": 0.56}, "threshold_shift_V": -1.913, "largest_force_left_eV_per_angstrom": 0.08, "dopants": {"Mo": {"effective_coordination_number": 4.1, "oxygen_bond_angstrom": 1.789, "share_of_its_oxygens_on_Si": 0.06, "share_of_its_oxygens_on_Hf": 0.25}, "Pm": {"effective_coordination_number": 6.25, "oxygen_bond_angstrom": 2.409, "share_of_its_oxygens_on_Si": 0.14, "share_of_its_oxygens_on_Hf": 0.45}}, "Si_O_Si_bridges": 46, "oxygens_on_one_Si": 4, "O_O_bonds": 0}, "structure_from_the_learned_potentials": {"cell_angstrom": [10.5, 10.5, 30.0], "elements": "O O O O O Si Si O Si Si Si Si O O O O O O Si O O O Si O Si Si O Si Si O O O O O O Si O O O O Si O O O O Si Si Si O O O Si Si Si O O O O O O O Si O O O Si O O Si Si O O Hf O O O Hf Hf O O O O Hf O O Hf O O Hf O Hf O O O Hf O O O O O Hf Hf O O O O O O O Hf O O O O O O O Hf Hf Hf Hf O O O O O Hf O O Hf Hf O O Hf Hf O O Hf Hf O Hf Hf O O O O O Pm O O Mo O O Pm O O Mo O Pm O O O Pm O Mo O Mo O O O", "tags": "00011101110100101100001110110011101000110001010010101100001001111000111112211211212111211122221112222112222221121112112221112222221211211211122111111111111111111111111111", "positions_angstrom": [[0.65, 7.372, 8.601], [7.923, 1.244, 8.829], [8.606, 9.774, 5.816], [0.481, 4.187, 11.671], [2.857, 10.247, 11.027], [8.046, 6.658, 9.914], [7.054, 9.508, 6.259], [6.912, 6.766, 11.061], [8.17, 2.783, 9.12], [5.664, 5.9, 11.581], [3.577, 5.791, 7.191], [3.34, 9.874, 12.542], [9.646, 9.429, 8.124], [1.666, 3.479, 5.264], [8.989, 7.932, 10.107], [0.365, 2.667, 7.362], [2.553, 6.267, 11.189], [4.751, 6.774, 12.551], [6.63, 6.561, 6.994], [2.725, 1.775, 6.886], [2.504, 6.864, 6.592], [7.392, 6.573, 8.439], [1.702, 3.09, 11.6], [1.143, 1.626, 11.215], [6.914, 3.311, 11.774], [6.426, 0.661, 8.567], [5.904, 0.396, 10.109], [9.533, 4.058, 11.024], [10.016, 9.482, 6.556], [9.395, 3.806, 5.492], [9.568, 2.905, 9.91], [9.005, 5.408, 10.331], [4.967, 10.019, 12.434], [0.58, 0.2, 6.373], [6.149, 1.977, 12.227], [1.262, 1.297, 7.376], [8.175, 3.65, 7.805], [7.003, 2.709, 5.565], [7.001, 3.322, 10.146], [4.824, 5.347, 10.315], [0.353, 3.848, 6.216], [1.536, 0.612, 8.804], [5.041, 6.431, 7.283], [2.352, 3.172, 13.081], [3.737, 4.37, 6.446], [3.13, 6.815, 12.625], [5.783, 1.675, 5.875], [3.136, 2.977, 5.88], [8.492, 3.615, 12.233], [4.432, 2.27, 5.148], [2.833, 0.374, 13.676], [7.929, 3.869, 6.218], [3.221, 5.19, 10.158], [1.48, 0.264, 10.372], [6.676, 9.743, 7.832], [6.801, 7.912, 6.089], [5.627, 1.62, 7.509], [6.175, 0.134, 5.433], [1.866, 8.969, 16.156], [0.434, 5.36, 6.832], [0.163, 8.031, 6.139], [10.25, 8.549, 9.327], [0.457, 9.501, 10.437], [6.168, 4.59, 12.394], [2.804, 8.368, 12.885], [0.928, 6.899, 7.045], [2.892, 5.455, 8.623], [7.207, 5.324, 6.107], [6.121, 0.406, 11.738], [2.058, 4.338, 14.238], [2.761, 3.669, 10.522], [2.625, 5.789, 13.766], [5.954, 0.422, 17.525], [1.474, 0.087, 22.84], [10.218, 8.192, 24.85], [6.56, 2.427, 17.377], [6.839, 7.865, 19.423], [3.221, 1.504, 23.323], [5.173, 6.65, 19.154], [7.615, 0.86, 18.929], [6.722, 0.134, 24.794], [4.885, 3.77, 19.265], [10.219, 6.752, 23.326], [8.467, 6.592, 19.276], [6.636, 4.046, 21.11], [8.305, 5.183, 20.685], [4.97, 7.867, 23.036], [3.248, 9.352, 20.463], [1.392, 10.482, 20.631], [6.735, 1.317, 21.217], [4.97, 9.34, 24.425], [8.481, 5.338, 22.84], [3.22, 0.134, 24.796], [8.467, 7.864, 23.038], [3.186, 2.619, 19.707], [3.226, 1.269, 21.235], [6.883, 10.289, 15.659], [6.716, 8.193, 24.853], [4.97, 2.618, 23.033], [6.722, 5.383, 24.795], [4.97, 4.09, 24.423], [1.701, 5.37, 20.704], [8.037, 8.13, 14.126], [10.223, 5.383, 24.8], [3.22, 5.385, 24.798], [3.221, 8.194, 24.85], [8.481, 0.087, 22.84], [1.473, 5.337, 22.841], [10.222, 0.132, 24.798], [10.169, 7.792, 19.575], [1.747, 4.04, 19.134], [8.471, 2.616, 23.038], [3.282, 6.544, 21.147], [5.413, 9.349, 18.68], [1.393, 6.731, 19.238], [1.47, 7.865, 23.039], [6.676, 9.233, 20.932], [2.946, 1.528, 15.288], [3.219, 6.755, 23.325], [6.718, 6.754, 23.326], [1.471, 9.34, 24.425], [0.998, 9.327, 18.922], [7.658, 3.453, 15.02], [4.354, 6.933, 16.474], [4.975, 0.091, 22.84], [10.222, 2.943, 24.847], [8.471, 9.338, 24.425], [6.719, 2.944, 24.849], [1.473, 2.615, 23.036], [1.473, 4.089, 24.425], [8.448, 10.457, 20.689], [3.223, 2.943, 24.849], [6.754, 6.544, 21.159], [4.957, 5.25, 20.703], [6.72, 1.506, 23.324], [10.222, 6.097, 21.109], [10.024, 7.983, 17.147], [8.474, 4.089, 24.424], [4.947, 10.358, 20.701], [6.626, 6.172, 14.883], [6.638, 2.652, 19.614], [10.222, 1.502, 23.323], [4.972, 5.34, 22.839], [10.132, 1.132, 21.094], [9.284, 2.375, 17.019], [9.096, 4.994, 16.58], [4.316, 0.82, 16.455], [3.234, 7.974, 18.546], [1.661, 1.334, 19.119], [0.499, 4.391, 14.614], [6.036, 6.455, 16.511], [2.854, 3.602, 15.465], [6.501, 4.897, 17.286], [10.379, 0.115, 17.389], [10.231, 9.057, 21.106], [8.307, 3.774, 19.193], [7.942, 9.825, 14.275], [3.236, 4.014, 21.16], [8.89, 5.54, 14.248], [0.075, 7.228, 14.415], [1.299, 1.502, 16.245], [7.487, 10.37, 12.495], [0.76, 3.828, 17.067], [9.499, 10.333, 14.823], [7.929, 3.534, 16.733], [4.892, 1.282, 19.205], [0.81, 7.563, 15.997], [8.613, 9.12, 19.118], [6.984, 7.762, 17.231], [1.633, 6.134, 16.598]]}, "structure_after_r2SCAN": {"cell_angstrom": [10.5, 10.5, 30.0], "elements": "O O O O O Si Si O Si Si Si Si O O O O O O Si O O O Si O Si Si O Si Si O O O O O O Si O O O O Si O O O O Si Si Si O O O Si Si Si O O O O O O O Si O O O Si O O Si Si O O Hf O O O Hf Hf O O O O Hf O O Hf O O Hf O Hf O O O Hf O O O O O Hf Hf O O O O O O O Hf O O O O O O O Hf Hf Hf Hf O O O O O Hf O O Hf Hf O O Hf Hf O O Hf Hf O Hf Hf O O O O O Pm O O Mo O O Pm O O Mo O Pm O O O Pm O Mo O Mo O O O", "tags": "00011101110100101100001110110011101000110001010010101100001001111000111112211211212111211122221112222112222221121112112221112222221211211211122111111111111111111111111111", "positions_angstrom": [[0.65, 7.372, 8.601], [7.923, 1.244, 8.829], [8.606, 9.774, 5.816], [0.53, 4.176, 11.588], [2.892, 10.191, 10.915], [8.059, 6.63, 9.914], [7.054, 9.508, 6.259], [6.952, 6.654, 11.087], [8.166, 2.784, 9.13], [5.651, 5.846, 11.581], [3.577, 5.791, 7.191], [3.326, 9.875, 12.461], [9.646, 9.429, 8.124], [1.666, 3.479, 5.264], [8.969, 7.93, 10.098], [0.365, 2.667, 7.362], [2.55, 6.266, 11.132], [4.721, 6.745, 12.51], [6.63, 6.561, 6.994], [2.725, 1.775, 6.886], [2.504, 6.864, 6.592], [7.392, 6.573, 8.439], [1.732, 3.073, 11.578], [1.181, 1.606, 11.204], [6.932, 3.284, 11.777], [6.426, 0.661, 8.567], [5.887, 0.381, 10.086], [9.561, 4.083, 11.004], [10.016, 9.482, 6.556], [9.395, 3.806, 5.492], [9.553, 2.884, 9.931], [9.068, 5.399, 10.227], [4.951, 10.019, 12.406], [0.58, 0.2, 6.373], [6.286, 1.891, 12.224], [1.262, 1.297, 7.376], [8.175, 3.65, 7.805], [7.003, 2.709, 5.565], [6.995, 3.316, 10.142], [4.842, 5.353, 10.27], [0.353, 3.848, 6.216], [1.536, 0.612, 8.804], [5.041, 6.431, 7.283], [2.35, 3.187, 13.075], [3.737, 4.37, 6.446], [3.099, 6.822, 12.574], [5.783, 1.675, 5.875], [3.136, 2.977, 5.88], [8.487, 3.724, 12.215], [4.432, 2.27, 5.148], [2.74, 0.431, 13.481], [7.929, 3.869, 6.218], [3.242, 5.175, 10.15], [1.492, 0.243, 10.363], [6.676, 9.743, 7.832], [6.801, 7.912, 6.089], [5.627, 1.62, 7.509], [6.175, 0.134, 5.433], [1.502, 8.939, 15.927], [0.434, 5.36, 6.832], [0.163, 8.031, 6.139], [10.24, 8.544, 9.335], [0.446, 9.501, 10.434], [6.063, 4.491, 12.365], [2.793, 8.377, 12.818], [0.928, 6.899, 7.045], [2.892, 5.455, 8.623], [7.207, 5.324, 6.107], [6.149, 0.338, 11.711], [1.922, 4.4, 14.188], [2.815, 3.644, 10.514], [2.512, 5.827, 13.691], [5.643, 0.072, 17.302], [1.061, -0.255, 22.558], [9.805, 7.851, 24.568], [6.343, 2.123, 17.111], [6.443, 7.55, 19.186], [2.808, 1.162, 23.041], [4.78, 6.303, 18.891], [7.166, 0.499, 18.669], [6.31, -0.208, 24.512], [4.474, 3.446, 18.972], [9.806, 6.41, 23.044], [8.065, 6.254, 19.003], [6.239, 3.715, 20.817], [7.907, 4.871, 20.414], [4.557, 7.525, 22.754], [2.86, 8.994, 20.227], [1.0, 10.099, 20.376], [6.325, 0.998, 20.935], [4.558, 8.998, 24.143], [8.068, 4.997, 22.558], [2.807, -0.207, 24.514], [8.054, 7.523, 22.756], [2.792, 2.28, 19.425], [2.81, 0.932, 20.941], [6.617, 10.002, 15.418], [6.304, 7.851, 24.571], [4.557, 2.276, 22.751], [6.309, 5.041, 24.513], [4.558, 3.748, 24.141], [1.272, 5.004, 20.43], [7.853, 7.842, 14.016], [9.81, 5.042, 24.518], [2.808, 5.043, 24.516], [2.808, 7.853, 24.568], [8.068, -0.255, 22.558], [1.06, 4.995, 22.559], [9.81, -0.209, 24.516], [9.776, 7.475, 19.274], [1.305, 3.644, 18.886], [8.058, 2.274, 22.756], [2.862, 6.199, 20.82], [4.969, 9.019, 18.421], [0.974, 6.341, 18.955], [1.057, 7.523, 22.757], [6.254, 8.911, 20.685], [2.859, 1.653, 15.05], [2.806, 6.413, 23.043], [6.305, 6.412, 23.044], [1.058, 8.998, 24.143], [0.666, 8.956, 18.667], [7.538, 3.288, 14.912], [3.991, 6.679, 16.302], [4.562, -0.251, 22.558], [9.809, 2.601, 24.565], [8.058, 8.997, 24.143], [6.306, 2.602, 24.567], [1.06, 2.274, 22.754], [1.06, 3.747, 24.143], [8.052, 10.131, 20.423], [2.81, 2.601, 24.568], [6.352, 6.208, 20.884], [4.549, 4.906, 20.429], [6.307, 1.164, 23.042], [9.81, 5.777, 20.833], [9.664, 7.762, 16.862], [8.061, 3.747, 24.142], [4.546, 10.032, 20.426], [6.32, 5.931, 14.71], [6.218, 2.332, 19.338], [9.809, 1.16, 23.041], [4.559, 4.998, 22.557], [9.744, 0.801, 20.795], [9.157, 2.121, 16.864], [8.922, 4.775, 16.511], [4.145, 0.779, 16.158], [2.864, 7.54, 18.435], [1.316, 0.926, 18.795], [0.34, 4.332, 14.428], [5.67, 6.163, 16.327], [2.692, 3.709, 15.446], [6.231, 4.626, 17.067], [10.494, -0.003, 17.109], [9.867, 8.715, 20.828], [7.911, 3.455, 18.895], [7.797, 9.544, 14.167], [2.837, 3.668, 20.877], [8.628, 5.396, 14.359], [-0.166, 7.047, 14.182], [1.218, 1.538, 15.998], [7.487, 10.166, 12.375], [0.511, 3.72, 16.786], [9.327, 10.047, 14.795], [7.74, 3.235, 16.658], [4.508, 0.967, 18.915], [0.512, 7.466, 15.764], [8.179, 8.763, 18.92], [6.611, 7.494, 17.014], [1.356, 6.06, 16.4]]}, "notes_on_the_results": {"known_limit": "Where our DFT code holds a lanthanide's 4f shell in the core, it uses pslibrary's PAW files with an added f projector. That projector was set by agreement with VASP, so a repeat in VASP isn't wholly independent. "}, "run_times": ["melt and quench of 2 cells with the learned potential PET-MAD, 64 runs (170 atoms): 2,472 to 7,018 s each on 4 vCPUs (AMD EPYC, Intel Xeon).", "r²SCAN relaxation in our DFT code, 126 runs (170 atoms): 130 to 1,284 s each on 16 vCPUs (AMD EPYC, Intel Xeon).", "HSE06 single point in our DFT code, 4 runs (170 atoms): 498 to 1,972 s each on 16 vCPUs (AMD EPYC, Intel Xeon)."]}